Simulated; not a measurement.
{"formula": "Ba3InPu2O9", "space_group": "P1", "property": "magnetic ordering temperature, exchange couplings and magnons", "method": {"name": "r²SCAN+U (U = 1 eV on Pu) fit to collinear orders' energies, with a classical Monte Carlo", "program": "The DFT code and UppASD 6.0.2", "known_error": "Our tests had too few crystals with such spins to give its error."}, "notes": ["These values belong to the calculated collinear order, which may well not be the real one, and another order would have others.", "The couplings are from the energies of collinear orders, with the relaxed crystal held. 24 runs were made, in cells of up to 60 atoms. The k-meshes have 12 to 18 points.", "The Curie–Weiss temperature is much rougher than an ordering temperature, and can have the wrong sign where couplings compete.", "With a U the couplings and magnons may still be too strong. Classical spins order too low, which can hide that in the temperature.", "An element's sites are numbered as they come in the structure.", "The remaining notes are on the crystal's structure and ground state.", "r²SCAN+U can choose the wrong magnetic order, or give one to a crystal that really has none.", "With a U, an order of the f orbitals can distort a crystal far more than it really does."], "caution": "The crystal's structure or ground state is in some doubt; see the notes after the results.", "values": {"neel_temperature_K": null}, "structure": {"cell": {"a": 6.086, "b": 6.101, "c": 7.527, "alpha": 89.98, "beta": 89.94, "gamma": 60.1}, "sites": [["Ba", "1a", 0, 0, 0], ["Ba", "1a", 0.3305, 0.3362, 0.35], ["Ba", "1a", 0.6683, 0.6652, 0.6926], ["In", "1a", 0.3346, 0.3338, 0.848], ["Pu", "1a", 0.6653, 0.6685, 0.176], ["Pu", "1a", 0.9964, 0.0025, 0.5191], ["O", "1a", 0.0118, 0.5144, 0.0284], ["O", "1a", 0.1499, 0.668, 0.6857], ["O", "1a", 0.181, 0.1543, 0.6843], ["O", "1a", 0.3187, 0.8101, 0.3248], ["O", "1a", 0.4985, 0.9896, 0.0084], ["O", "1a", 0.5348, 0.4772, 0.0105], ["O", "1a", 0.6638, 0.1873, 0.6831], ["O", "1a", 0.7814, 0.8688, 0.3494], ["O", "1a", 0.8444, 0.3515, 0.3504]], "relaxed_in": "r²SCAN+U (U = 1 eV on Pu)", "starting_structure": "a calculated one from the Alexandria database"}, "ground_state": {"method": "r²SCAN+U", "program": "dft", "energy_above_hull_meV_per_atom": 18, "magnetic_order": "antiferromagnetic", "kind_of_order_is_decided_in_this_method": false}, "notes_on_the_results": {"notes": ["Because of the f moments of Pu, none of the figures below is given as a value.", "They are fitted to E = −Σ J e·e over pairs of unit vectors, so a positive J favours parallel spins. There are 16 couplings, out to 7.5 Å, which take in those of longer bonds. Of the couplings, 5 are too small to tell from none, and taken as none. The fit has no separate term for one bond within that reach, at 7.51 Å, so its coupling is either missing or taken in by others. The fit misses the energies by 0.06 meV per spin, where those energies span 9.9 meV per spin. The spins are Pu1 3.0 and Pu2 4.0 μB, by the orders' net moments. Spin–orbit coupling is left out, and the functional describes the f moments of Pu badly, so what follows may be far from the truth.", "The chief couplings in meV, each with the first atom's number of such neighbours and how their spins lie: Pu1–Pu2 +3.50 (1 at 4.37 Å, parallel), +3.36 (1 at 4.37 Å, parallel), −1.63 (1 at 4.37 Å, opposed), +0.86 (1 at 6.07 Å, parallel), +0.83 (1 at 6.07 Å, parallel), +0.75 (1 at 6.07 Å, opposed), −0.12 (1 at 7.50 Å, opposed); Pu1–Pu1 −0.70 (2 at 6.10 Å, opposed), −0.68 (2 at 6.10 Å, opposed), −0.48 (2 at 6.10 Å, parallel); Pu2–Pu2 −0.18 (2 at 6.10 Å, parallel).", "All of one atom's couplings add up to: Pu1 +11.3, Pu2 +9.19 meV. In such a sum each counts as positive where it favours this order. In the model, parallel spins lie 2.4 meV per spin above this order, with the structure held.", "In the model this order is stable against every small turn, so no spiral, canting or other order lies lower.", "In a classical Monte Carlo (UppASD) it orders at 23 K, against 40 K in mean field. The Curie–Weiss temperature is +22 K for these classical spins.", "Magnons, by UppASD's linear spin-wave theory without anisotropy: their band is 12 meV wide, and long waves travel at 1.2 km/s in the fastest direction and 0.58 in the slowest.", "With the same couplings, quantum spins that all had one S would have mean-field and Curie–Weiss temperatures (S + 1)/S times as large as these classical ones. But the model's moments differ in size, and if the real spins do too, no such factor holds.", "The remaining notes are on the crystal's structure and ground state.", "The crystal's relaxation began in space group P-3m1 with 15 atoms in the primitive cell, and didn't keep that symmetry.", "The ground state's moments on plutonium are the spins alone, without the orbital moments that spin–orbit coupling brings. The real moments on plutonium, and their order, may be quite different, or they may vanish."]}, "run_times": {"this_property": ["r²SCAN+U single point, 24 runs (spin-polarised): from 2.1 min (30 atoms, 18 k-points) to 28 min (60 atoms, 12 k-points) on 16 vCPUs (Intel Xeon), summing to 4.2 h.", "UppASD, classical Heisenberg Monte Carlo temperature scan with the model's ground state and spin waves (4 spins and 22 couplings per cell, supercells of some thousands of spins): 16 s on 16 vCPUs (AMD EPYC).", "Together these used 67 vCPU-hours."]}}